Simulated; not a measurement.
{"film": "amorphous In–Ga–Zn oxide (In:Ga:Zn = 5:1:6)", "defect": "an oxygen vacancy", "method": "Plane-wave PAW DFT in VASP 6.6.1, with the potentials In_d, Ga_d_GW, Zn, O and H, at 450 eV, in a periodic amorphous cell of about 72 metal atoms, made self-consistent at the one k-point (¼, ¼, ¼). Each run begins with a rough one in PBEsol, which in a charged cell gives a BRMIX warning, as it starts from neutral atoms. Every run is a single point at a structure that r²SCAN relaxed in our DFT code, in a cell that a learned potential had quenched. A defect's structure is a minimum from a search about one site. It needn't be the lowest there, nor its charge the stable one. The cell has one defect for about 100 O, and a uniform background cancels any charge. Its O are matched to the perfect film's by the least movement, which also names any vacant site, and a distance from the defect is from the nearest of that site and its H. r²SCAN and LAK are meta-GGAs, and HSE06 is a screened hybrid. A quadrupole coupling, as NMR sees it, is C_Q = eQV_zz/h, where V_zz is the largest principal value in size of the electric field gradient at the nucleus, with the atoms at rest and no spin. η is that tensor's asymmetry, from 0 to 1, and near 1 the sign of C_Q means little. Q is 2.85783 for ²H, −25.58 for ¹⁷O, 772 for ¹¹⁵In, 107 for ⁷¹Ga and 122 for ⁶⁷Zn, in mb (Pyykkö, Mol. Phys. 116, 1328, 2018), the last good to 8%. The cores are frozen, so their polarisation is left out. The atoms described are any H, any hydroxyl's O, the nearest metal to any H on metal and, where electrons are trapped, the nearby metal or pair of metals whose spheres gain most s electrons in r²SCAN. Beside an H, those must also match the metals that hold the electrons in our DFT code. If that leaves no O or no metal, the most changed one is added, which is that within 4 Å whose 1s level the defect moves most, up or down. In, Ga and Zn count as bonded to O within 2.65, 2.35 and 2.5 Å, and to H within 2.45, 2.2 and 2.25, and H to O within 1.3.", "film's_making": "The film is modelled by 7 cubic, periodic and stoichiometric cells of 162 atoms, with no surface and no hydrogen of their own. A learned potential cooled each from a melt, at 10 K/ps from 1,900 to 700 K, at no pressure. 1 more of this film's cells was dropped for beginning to crystallise. r²SCAN relaxed the cells to zero pressure, though a cube keeps a shear stress of about 1 GPa, and aged them: it put a vacancy (neutral, and +2) or a proton at each O, or a hydride beside each metal atom, relaxed, undid that and relaxed again, and kept any form that was over 0.04 eV lower with no O–O or metal–metal bond. A wider search can still find lower ones. A sputtered or ALD film isn't made so, and its structure may differ.", "known_errors": "Against PySCF's r²SCAN with all electrons in 11 small molecules, the gradients at In, Ga and Zn were on average 10 to 12% too small with the usual potentials, and 2 to 4% with semicore ones, which free the next s and p shells. With either they were about 4% too small at O, and 3% too large at H. In four cells of amorphous InGaZnO₄, semicore potentials raised In's by 10%, Ga's by 9% and Zn's by 4%. No value here is corrected for that. In five defects' cells with the usual potentials, a cutoff of 600 eV or four k-points moved an element's in r²SCAN by under 1% on average. No larger cell was tried, and no second code has repeated a film.", "lab_check": "Against seven measured couplings of Zn, Ga and O in crystalline oxides and hydroxides, r²SCAN's median miss was 20%, which misses our bar of 15%, LAK's 20% and HSE06's 18%. r²SCAN's were 20 to 26% too small at three Ga, 43% at the one Zn, and up to 17% too large at three O. With semicore potentials, which we tried afterwards, its median miss was 18%. We found none at In or H, or in a film.", "series": "Quadrupole couplings: oxygen vacancies in amorphous In–Ga–Zn oxide (In:Ga:Zn = 5:1:6)", "cell": {"name": "cell 7, site 121", "atoms_with_no_defect": "In30 Ga6 Zn36 O90", "side_Å": 12.73, "film's_density_g/cm³": 6.14}, "charge": "+2", "metals_about_the_vacant_site_in_the_perfect_film": "In2Ga", "atoms_within_4_Å_of_the_defect_or_described_below,_by_their_numbers_in_this_cell,_xyz_in_Å": "the vacant site: 0.00 0.00 0.00; O 113: -0.26 -1.25 -0.77; Ga 32: 0.99 -0.05 -1.45; In 1: -2.27 -0.62 -0.48; O 83: 1.81 -0.33 1.72; O 119: 0.64 1.69 -1.85; In 9: 0.53 1.18 2.24; O 75: -2.62 1.24 0.36; O 135: 2.84 0.01 -0.88; O 156: -2.28 -1.67 1.37; O 120: -0.03 2.89 1.34; Zn 63: 2.85 -1.46 0.49; O 82: 1.13 -0.79 -3.17; In 17: 0.29 -3.38 -0.69; O 79: -0.13 -0.20 3.68; Zn 64: -1.79 -0.94 3.10; O 136: 2.31 -2.73 -1.01; Zn 43: 3.47 1.49 0.21", "about_this_form": ["The perfect film here is a lower form of the cell, to which the search for this defect led."], "nuclei": [{"nucleus": "¹⁷O of atom 113", "is": "the most changed O within 4 Å", "neighbours_(and_how_many_O_each_metal_has)": "Ga at 1.86 Å (4 O), In at 2.13 Å (4 O), In at 2.19 Å (5 O)", "from_the_defect_Å": 1.49, "in_the_perfect_film": "Zn at 1.96 Å (5 O), In at 2.09 Å (5 O), In at 2.14 Å (5 O), In at 2.40 Å (6 O)", "moved_from_there_Å": 1.4, "in_the_perfect_film_in_r²SCAN": {"C_Q_MHz": 3.9, "η": 0.28}, "C_Q_MHz": {"r²SCAN": 5.88, "LAK": 5.49, "HSE06": 6.14}, "η": {"r²SCAN": 0.3, "LAK": 0.34, "HSE06": 0.28}}, {"nucleus": "¹¹⁵In of atom 9", "is": "the most changed metal within 4 Å", "neighbours": "O at 2.01, 2.06, 2.11 and 2.16 Å; nearest metal Zn at 2.92 Å", "from_the_defect_Å": 2.59, "in_the_perfect_film": "O at 2.05, 2.09, 2.13, 2.13 and 2.49 Å; nearest metal Zn at 3.02 Å", "moved_from_there_Å": 0.47, "in_the_perfect_film_in_r²SCAN": {"C_Q_MHz": 276, "η": 0.95}, "C_Q_MHz": {"r²SCAN": -347, "LAK": -342, "HSE06": -370}, "η": {"r²SCAN": 0.93, "LAK": 0.93, "HSE06": 0.93}}], "other_atoms_within_4_Å": {"columns": "the atom (and its neighbours), its distance from the defect in Å, C_Q in MHz in the perfect film in r²SCAN, the same here in r²SCAN, LAK and HSE06, and η here in r²SCAN", "rows": ["Ga 32 (4 O) 1.76 -16.4 -14.5 -14.6 -15.2 0.29", "In 1 (4 O, was 5 O) 2.40 -188 -218 -216 -234 0.50", "O 83 (InZn2, was InZn3) 2.52 3.42 4.93 4.56 5.14 0.93", "O 119 (In2Ga, was In3Ga) 2.59 -4.20 -5.57 -5.21 -5.82 0.66", "O 75 (In2Zn) 2.92 4.73 4.10 3.81 4.31 0.79", "O 135 (GaZn3) 2.97 2.06 2.70 -2.65 -2.77 0.98", "O 156 (InGaZn) 3.14 4.54 4.47 4.14 4.69 0.59", "O 120 (In2Zn) 3.18 6.40 6.41 5.94 6.68 0.45", "Zn 63 (4 O) 3.24 30.2 29.6 30.2 30.3 0.48", "O 82 (In2GaZn) 3.46 2.98 -1.95 -1.85 -2.05 0.61", "In 17 (5 O) 3.46 375 234 231 246 0.44", "O 79 (InZn3) 3.69 2.88 3.16 3.01 3.30 0.68", "Zn 64 (4 O) 3.70 20.3 19.7 20.1 20.3 0.80", "O 136 (In2Zn2) 3.72 4.35 4.50 4.30 4.65 0.21", "Zn 43 (4 O) 3.78 -21.8 -18.9 -19.2 -19.8 0.69"]}, "run_times": ["r²SCAN ground state, with core levels and field gradients, in VASP, 2 runs (161 to 162 atoms): 407 to 481 s each on 16 vCPUs (AMD EPYC).", "LAK ground state, with core levels and field gradients, in VASP (161 atoms): 880 s on 16 vCPUs (AMD EPYC).", "HSE06 ground state, with core levels and field gradients, in VASP (161 atoms): 3,387 s on 16 vCPUs (AMD EPYC)."]}